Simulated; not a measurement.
{"formula": "Ca2AsI", "space_group": "R-3m", "property": "band gap under pressure", "method": {"name": "r²SCAN+rVV10, from cells of slightly less and more volume with the shape and atoms relaxed, at 0 K", "program": "dft", "known_error": "In our tests of r²SCAN on nine mostly stiff crystals without moments, the gap's dE/d ln V was on average 1.0 eV from the measured one and its dE/dP 7 meV per GPa, though a soft crystal's error per GPa can be many times that."}, "notes": ["The slopes leave out spin–orbit coupling, which can change them.", "The remaining notes are on the crystal's structure and ground state.", "The gap in r²SCAN+rVV10 is typically 20 to 30% too narrow, by our tests."], "values": {"gap_slope_with_pressure_meV_per_GPa": -84.3, "gap_slope_with_log_volume_eV": 2.97, "least_direct_gap_slope_with_log_volume_eV": 2.54, "hydrostatic_bulk_modulus_GPa": 35.2}, "structure": {"cell": {"a": 4.361, "c": 22.166}, "sites": [["Ca", "6c", 0, 0, 0.2683], ["As", "3a", 0, 0, 0], ["I", "3b", 0, 0, 0.5]], "relaxed_in": "r²SCAN+rVV10", "starting_structure": "a measured one from the Crystallography Open Database"}, "ground_state": {"method": "r²SCAN+rVV10", "program": "dft", "energy_above_hull_meV_per_atom": 0, "band_gap_eV": 1.78, "band_gap_with_spin_orbit_eV": 1.7, "magnetic_order": "none"}, "notes_on_the_results": {"notes": ["With 2% less and more volume (steps of 0.02 in ln V), and the shape and atoms relaxed, the pressure changes by +0.74 and −0.67 GPa, which is a bulk modulus of 35.2 GPa. Each 1% of volume changes a by 0.28% and c by 0.43%.", "The r²SCAN+rVV10 gap changes by −61 meV when squeezed and by +58 meV when stretched, so dE/d ln V is 2.97 eV and dE/dP is −84.3 meV per GPa.", "The least direct gap changes by −52 meV when squeezed and by +50 meV when stretched, so its dE/d ln V is 2.54 eV and its dE/dP is −72.1 meV per GPa."]}, "run_times": {"this_property": ["r²SCAN+rVV10 relaxation in a fixed cell, 5 runs (4 atoms, 392 k-points): from 10 s (1 step) to 17 s (3 steps) on 4 vCPUs (AMD EPYC), summing to 65 s.", "r²SCAN+rVV10 single point with band energies, 3 runs (4 atoms, bands at 39 k-points): from 6 s to 8 s (both of those: 81 k-points) on 4 vCPUs (AMD EPYC), summing to 22 s.", "Together these used 5.8 vCPU-minutes."]}}